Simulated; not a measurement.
{"series": "Ti(CH3CH(CH2)O)* → Ti* + CH3CH(CH2)O*, on the clean faces of conductors", "what_changes": "the face", "about": "These values are gathered from the members' own records, and the series may have further members that aren't given here. A pair of members is compared in the methods that have both. The methods disagree on it if two put it in opposite orders, each by more than any stated margin, and it's otherwise too close to tell if one is within that margin. Signs are counted likewise. A percentage is null where the mean size is within the margin. Agreement between methods doesn't show that they're right.", "quantities": [{"quantity": "the reaction's energy, in eV", "methods_and_checks": ["Plane-wave PAW DFT. rev-vdW-DF2 made the structures and vibrations, from starts that learned potentials proposed, and r²SCAN+rVV10, optB88-vdW and RPBE are single points on those structures. optB88-vdW is close kin to rev-vdW-DF2, so their agreement shows little, and RPBE has no dispersion, so it binds large fragments too weakly. A star marks what is adsorbed. Each fragment is alone in its cell on a clean face, where a film that grows is crowded and rough. Energies are electronic, with no zero-point energy unless they say so. Against 9 binding energies of H, O and small molecules on Ru, Rh and Ir, derived from measurements, the mean absolute error was 0.33 eV (29% of the mean size) in rev-vdW-DF2, 0.49 (43%) in r²SCAN+rVV10, 0.33 (29%) in optB88-vdW and 0.29 (25%) in RPBE. In rev-vdW-DF2, all of them were too strong. RPBE's error is mostly that of NH₃ and two alkanes, which it binds too weakly or not at all. In rev-vdW-DF2, 7 differences between them of over 0.2 eV (0.61 on average) were 25% off, and 100% had the right sign. So rev-vdW-DF2 missed our pass mark (0.2 eV and 25%, with differences under 50% off and 85% right in sign). Trends between faces are barely tested. No measured case had a halogen, a precursor or a large ligand, or was on Mo or a compound. In all 26 whole reactions that were checked against tabulated enthalpies (of metal halides, carbonyls and RuO₄), all four methods put the way from the gaseous precursor to the film too far uphill, by a mean 1.6 to 1.9 eV a molecule (47% to 57% of the mean size). Their spread doesn't show this error, and how it's shared among the steps is unknown."], "members": [{"member": "C54-TiSi₂(131)", "rev-vdW-DF2": 0.4, "r²SCAN+rVV10": 0.52, "optB88-vdW": 0.49, "RPBE": 0.67}, {"member": "Ti₅Si₃(0001)", "note": "Ti(CH3CH(CH2)O)* has no spin in r²SCAN+rVV10, which would make the slab a stronger magnet. Its energy includes rev-vdW-DF2's change with spin less the clean slab's, of -0.09 eV. Ti* has no spin in r²SCAN+rVV10, which would make the slab a stronger magnet. Its energy includes rev-vdW-DF2's change with spin less the clean slab's, of -0.09 eV. CH3CH(CH2)O* has no spin in r²SCAN+rVV10, which would make the slab a stronger magnet. Its energy includes rev-vdW-DF2's change with spin less the clean slab's, of -0.02 eV. CH3CH(CH2)O* had the program's warning on its electronic state: unconfirmed state.", "rev-vdW-DF2": 0.41, "r²SCAN+rVV10": 0.46, "optB88-vdW": 0.43, "RPBE": 0.53}], "agreement": {"margin": 0.05, "all methods but RPBE": {"on_each_member's_sign": {"agree": 2, "disagree": 0}, "on_each_pair's_order": {"agree": 0, "disagree": 0, "too_close_to_tell": 1}}, "all methods": {"on_each_member's_sign": {"agree": 2, "disagree": 0}, "on_each_pair's_order": {"agree": 0, "disagree": 0, "too_close_to_tell": 1}}, "r²SCAN+rVV10 against rev-vdW-DF2": {"on_each_member's_sign": {"agree": 2, "disagree": 0}, "on_each_pair's_order": {"agree": 0, "disagree": 0, "too_close_to_tell": 1}, "mean_difference": 0.085, "mean_absolute_difference_as_percent_of_the_mean_size": 21.0, "mean_absolute_difference_in_changes_between_members_as_percent_of_their_mean_size": null}, "optB88-vdW against rev-vdW-DF2": {"on_each_member's_sign": {"agree": 2, "disagree": 0}, "on_each_pair's_order": {"agree": 0, "disagree": 0, "too_close_to_tell": 1}, "mean_difference": 0.055, "mean_absolute_difference_as_percent_of_the_mean_size": 13.6, "mean_absolute_difference_in_changes_between_members_as_percent_of_their_mean_size": null}, "RPBE against rev-vdW-DF2": {"on_each_member's_sign": {"agree": 2, "disagree": 0}, "on_each_pair's_order": {"agree": 0, "disagree": 0, "too_close_to_tell": 1}, "mean_difference": 0.195, "mean_absolute_difference_as_percent_of_the_mean_size": 48.1, "mean_absolute_difference_in_changes_between_members_as_percent_of_their_mean_size": null}}}, {"quantity": "the barrier, as the rise from the reactants to the highest of them, the top and the products, in eV", "methods_and_checks": ["Plane-wave PAW DFT. rev-vdW-DF2 made the structures and vibrations, from starts that learned potentials proposed, and r²SCAN+rVV10, optB88-vdW and RPBE are single points on those structures. optB88-vdW is close kin to rev-vdW-DF2, so their agreement shows little, and RPBE has no dispersion, so it binds large fragments too weakly. A star marks what is adsorbed. Each fragment is alone in its cell on a clean face, where a film that grows is crowded and rough. Energies are electronic, with no zero-point energy unless they say so. Against 15 barriers of small molecules on Ru, Rh, Ir and NiAl, derived from measurements (three are those of functionals that match molecular beams, one of them RPBE), the mean absolute error was 0.41 eV (46% of the mean size) in rev-vdW-DF2, 0.50 (55%) in r²SCAN+rVV10, 0.35 (39%) in optB88-vdW and 0.16 (18%) in RPBE. On average rev-vdW-DF2 put the 7 from the gas 0.56 eV (77%) too low, the 5 splittings on the surface 0.29 eV (31%) too low and the 3 recombinations 0.28 eV (22%) too high. In rev-vdW-DF2, 29 differences between them of over 0.2 eV (0.87 on average) were 58% off, and 86% had the right sign. So rev-vdW-DF2 missed our pass mark (0.2 eV and 25%, with differences under 50% off and 85% right in sign). RPBE met it. Trends between faces are barely tested. No measured case had a halogen, a precursor or a large ligand, or was on Mo or a silicide. In all 26 whole reactions that were checked against tabulated enthalpies (of metal halides, carbonyls and RuO₄), all four methods put the way from the gaseous precursor to the film too far uphill, by a mean 1.6 to 1.9 eV a molecule (47% to 57% of the mean size). Their spread doesn't show this error, and how it's shared among the steps is unknown."], "members": [{"member": "C54-TiSi₂(131)", "rev-vdW-DF2": 0.87, "r²SCAN+rVV10": 1.06, "optB88-vdW": 0.89, "RPBE": 0.99}, {"member": "Ti₅Si₃(0001)", "note": "Ti(CH3CH(CH2)O)* has no spin in r²SCAN+rVV10, which would make the slab a stronger magnet. Its energy includes rev-vdW-DF2's change with spin less the clean slab's, of -0.09 eV. Ti* has no spin in r²SCAN+rVV10, which would make the slab a stronger magnet. Its energy includes rev-vdW-DF2's change with spin less the clean slab's, of -0.09 eV. CH3CH(CH2)O* has no spin in r²SCAN+rVV10, which would make the slab a stronger magnet. Its energy includes rev-vdW-DF2's change with spin less the clean slab's, of -0.02 eV. CH3CH(CH2)O* had the program's warning on its electronic state: unconfirmed state. The top has no spin in r²SCAN+rVV10, which would make the slab a stronger magnet. Its energy includes rev-vdW-DF2's change with spin less the clean slab's, of -0.05 eV. ", "rev-vdW-DF2": 1.36, "r²SCAN+rVV10": 1.45, "optB88-vdW": 1.37, "RPBE": 1.26}], "agreement": {"margin": 0.05, "all methods but RPBE": {"on_each_member's_sign": {"agree": 2, "disagree": 0}, "on_each_pair's_order": {"agree": 1, "disagree": 0}}, "all methods": {"on_each_member's_sign": {"agree": 2, "disagree": 0}, "on_each_pair's_order": {"agree": 1, "disagree": 0}}, "r²SCAN+rVV10 against rev-vdW-DF2": {"on_each_member's_sign": {"agree": 2, "disagree": 0}, "on_each_pair's_order": {"agree": 1, "disagree": 0}, "mean_difference": 0.14, "mean_absolute_difference_as_percent_of_the_mean_size": 12.6, "mean_absolute_difference_in_changes_between_members_as_percent_of_their_mean_size": 20.4}, "optB88-vdW against rev-vdW-DF2": {"on_each_member's_sign": {"agree": 2, "disagree": 0}, "on_each_pair's_order": {"agree": 1, "disagree": 0}, "mean_difference": 0.015, "mean_absolute_difference_as_percent_of_the_mean_size": 1.3, "mean_absolute_difference_in_changes_between_members_as_percent_of_their_mean_size": 2.0}, "RPBE against rev-vdW-DF2": {"on_each_member's_sign": {"agree": 2, "disagree": 0}, "on_each_pair's_order": {"agree": 1, "disagree": 0}, "mean_difference": 0.01, "mean_absolute_difference_as_percent_of_the_mean_size": 9.9, "mean_absolute_difference_in_changes_between_members_as_percent_of_their_mean_size": 44.9}}}]}